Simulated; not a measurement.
{"subject": "A step of wet etching: the Si–N bond of SiF₃–NHSiH₃, attacked in water by H₃PO₄, with 6 further water molecules", "context": "The cluster is a free molecule that stands for one site of silicon nitride, with no lattice to hold it. The etchant is met in hot phosphoric acid. Clusters and etchants are crossed systematically, so this needn't be a workable etch, and one step's rate isn't a film's etch rate.", "cluster_smiles": "F[Si:1](F)(F)[NH:2][SiH3]", "etchant_smiles": "[OH:3]P(O)(O)=O", "numbered_atoms": "1 is the centre, 2 leaves it, and 3 or an atom like it attacks. Protons on N, O, S and halogens are free to move, so the names are of the starting forms.", "total_charge": 0, "method": {"search": "A learned potential (OrbMol-v2), with a correction for the solvent that we fitted to DFT, searched at random for the complexes, intermediates and saddles, with protons passing directly or by way of the other molecules. It kept only paths on which the named etchant breaks the named bond, though a water may bind the centre too, and which leave the cluster's other bonds whole. So an attack by another of the molecules, on another bond or on a capping group may be faster. Most of that search ran on a quicker network that we taught to copy the potential, which then refined the lowest. All structures are closed shells, so no path by way of radicals, or of the solid's own electrons and holes, was searched.", "structures_and_vibrations": "B3LYP-D4 in PySCF, in a C-PCM continuum of water with SMD's radii (but at least 2 Å for metals), then converged the lowest candidates, followed each saddle downhill to both its ends by relaxations in short steps, and gave the vibrations, by differences of its forces. Its basis is def2-SVP on H to F, and def2-TZVP on heavier atoms without the main groups' f functions, with diffuse functions on N, chalcogens and halogens. Every structure, vibration and energy here is from DFT or beyond. ", "energies": "Final energies are single points by PySCF, in the def2-TZVPD basis with density fitting, in SMD's continuum of water at 25 °C, with SMD18's radii for Br and I and at least 2 Å for each metal. Elements past Kr have def2's scalar-relativistic core potentials, and there is no other relativity, no spin–orbit coupling and no counterpoise correction. The second continuum is C-PCM, with 1.2 times the van der Waals radii (1.32 Å for H, and at least 2.4 Å for metals) and no surface tensions. The values in a vacuum are on the same structures. There most ions with two or more negative charges don't bind their last electrons, which only the basis holds in. CCSD(T) is a composite estimate of its basis limit in a vacuum, with ωB97M-V's solvation energy added: Hartree–Fock in quadruple zeta, MP2's correlation extrapolated from triple and quadruple zeta (both by PySCF), and Psi4's DLPNO-CCSD(T) less its local MP2 in triple zeta, with its normal cut-offs, but for a tight one on pairs and looser ones on triples. The bases are jun-cc-pV(n+d)Z for H, B to F and Al to Cl, cc-pwCVnZ for the d block, and aug-cc-pwCVnZ less its highest diffuse shell for the heavier p block, with core potentials from Cu on. The d block's outer cores and the heavier p block's d shells are correlated, and other cores are frozen. On 14 small reactions of ours, the local approximation was 0.014 eV (0.6% of their mean size) from canonical CCSD(T) on average, and at most 0.04 eV (3%), and bound every complex a little too weakly.", "charges_and_bond_orders": "Charges, Wiberg's bond orders (both in intrinsic atomic orbitals) and frontier levels are ωB97M-V's in SMD. Atoms are numbered by their lines in that point's own structure, and angles are in degrees.", "free_energies": "A free energy adds to each method's energy the zero-point and thermal terms of a rigid rotor and harmonic oscillator, with Grimme's free-rotor entropy for soft modes, at 1 mol/L. Each state is the lowest arrangement that was found for it, with no symmetry number or entropy of conformers, so values are for one bond. Changes of conformer and of hydrogen bonds, the moves of protons away from an intermediate's centre or within the reactants' and products' complexes, and a metal's uptake of water are all taken to be fast.", "barriers_and_rates": "The barrier is the largest rise in free energy along the path, from the separate reactants, their complex, or any intermediate that is reached before that rise's top. B3LYP-D4, with estimated thermal terms, judges which minima off the path are so reached. But where such a minimum seemed deep enough to raise the barrier, and its way in lay within about 30 kJ/mol of that top, ωB97M-V at 25 °C settles it for all methods. Every method's barrier is along the path that is lowest by ωB97M-V, which needn't be its own lowest. Rates are Eyring's, with no tunnelling or recrossing. The continuum is that of pure water at 25 °C at every temperature, which is a rough stand-in for a hot or concentrated bath, and its own entropy is counted in the energy. Bringing molecules together costs a gas's entropy here, so a barrier from the separate reactants probably grows too fast with temperature, by roughly 15 kJ/mol in 100 K, and these rates give no reliable activation energy."}, "known_errors": "These calculations missed their check against measurements, in every method. On 31 measured rates of molecules in water, ωB97M-V's barriers are 13 kJ/mol (17%) off on average, which is over a hundredfold in rate. It orders 49 of 53 clearly different pairs of molecules' rates rightly, but its differences are about as far off as the measured ones are large. Against 19 etch rates of Si, Ge and their compounds, each taken as one site's barrier, it's 27 kJ/mol (30%) off, and orders only 16 of 21 clear pairs rightly, so it doesn't predict selectivities. Its 22 activation energies are 30 kJ/mol (51%) too low on average. No molecule tested an oxidation, fluoride's attack on Si, or any bond of Si or Ge but Si–O, and nothing tested HfO₂, ZrO₂, a low-k film or any III–V compound but AlN. For Si–N bonds, ωB97M-V's barriers are 38 kJ/mol (40%) too low on average against six etch rates of silicon nitride, and they wrongly make it faster than silica in dilute HF. In our own tests, three new searches in place of the one, with an earlier and less thorough way of following them up, moved 102 barriers by 4 kJ/mol (6%) on average, 13 of them by over 10, and by at most 26. Converging and vibrating the structures again in a triple-zeta basis on every atom moved 21 smaller cases' barriers by 1.2 kJ/mol (1.4%) on average, and by at most 4. The forces leave out the grid's response. Adding it, on a finer grid, moved 34 structures' free energies by 0.3 kJ/mol on average (0.4% of a typical barrier), and by at most 3.", "separate_reactants": {"about": "The zero of every level is the cluster alone at 1 mol/L, and the etchant together with its waters at 1 mol/L, each in the continuum.", "cluster": {"centre": "Si2", "centre's_charge": 2.09, "centre's_neighbours": [{"atoms": "Si2–N5", "group": "NH(Si), which leaves", "length_ang": 1.665, "bond_order": 0.86, "charge": -1.22, "hydrogen_bonds_accepted": 0}, {"atoms": "Si2–F1", "group": "F", "length_ang": 1.595, "bond_order": 0.65, "charge": -0.57, "hydrogen_bonds_accepted": 0, "angle_from_the_leaving_atom": 115}, {"atoms": "Si2–F3", "group": "F", "length_ang": 1.59, "bond_order": 0.65, "charge": -0.57, "hydrogen_bonds_accepted": 0, "angle_from_the_leaving_atom": 111}, {"atoms": "Si2–F4", "group": "F", "length_ang": 1.592, "bond_order": 0.65, "charge": -0.57, "hydrogen_bonds_accepted": 0, "angle_from_the_leaving_atom": 113}], "highest_filled_eV": -10.574, "lowest_empty_eV": 0.729, "imaginary_modes_counted_as_real_per_cm": ["52i"]}, "etchant_with_its_waters": {"molecules": "H₃PO₄ + 6 H₂O", "highest_filled_eV": -11.023}}, "mechanism": "associative: the centre takes a new group, and the bond breaks afterwards", "lowest_path_found": [{"point": "the reactants' complex", "molecules": "Si₂H₄NF₃ + H₂PO₄⁻ + H₃O⁺ + 5 H₂O", "free_energy_at_25_C_kJ_per_mol": {"PBE0-D3(BJ)": 29.0, "r²SCAN-D4": 24.6, "LC-ωPBE-D3(BJ)": 31.8, "ωB97M-V in C-PCM": 47.6}, "energy_without_thermal_terms_by_ωB97M-V_kJ_per_mol": -27.8, "centre": "Si2", "centre's_charge": 2.06, "centre's_neighbours": [{"atoms": "Si2–N5", "group": "NH(Si), which leaves", "length_ang": 1.658, "bond_order": 0.88, "charge": -1.23, "hydrogen_bonds_accepted": 0}, {"atoms": "Si2–F1", "group": "F", "length_ang": 1.594, "bond_order": 0.65, "charge": -0.57, "hydrogen_bonds_accepted": 0, "angle_from_the_leaving_atom": 117}, {"atoms": "Si2–F3", "group": "F", "length_ang": 1.6, "bond_order": 0.64, "charge": -0.56, "hydrogen_bonds_accepted": 1, "angle_from_the_leaving_atom": 115}, {"atoms": "Si2–F4", "group": "F", "length_ang": 1.597, "bond_order": 0.64, "charge": -0.57, "hydrogen_bonds_accepted": 0, "angle_from_the_leaving_atom": 109}]}, {"point": "saddle 1", "what": "Between the two ends of its descents, Si2–O11 forms.", "unstable_mode_per_cm": "92i", "that_mode_mostly_changes": ["Si2–O11"], "free_energy_at_25_C_kJ_per_mol": {"ωB97M-V": 34.9, "PBE0-D3(BJ)": 38.5, "r²SCAN-D4": 31.2, "LC-ωPBE-D3(BJ)": 36.1, "ωB97M-V in C-PCM": 52.5}, "energy_without_thermal_terms_by_ωB97M-V_kJ_per_mol": -27.3, "centre": "Si2", "centre's_charge": 2.01, "centre's_neighbours": [{"atoms": "Si2–N5", "group": "NH(Si), which leaves", "length_ang": 1.68, "bond_order": 0.85, "charge": -1.2, "hydrogen_bonds_accepted": 0}, {"atoms": "Si2–F1", "group": "F", "length_ang": 1.604, "bond_order": 0.63, "charge": -0.58, "hydrogen_bonds_accepted": 0, "angle_from_the_leaving_atom": 122}, {"atoms": "Si2–F3", "group": "F", "length_ang": 1.603, "bond_order": 0.64, "charge": -0.57, "hydrogen_bonds_accepted": 0, "angle_from_the_leaving_atom": 121}, {"atoms": "Si2–F4", "group": "F", "length_ang": 1.633, "bond_order": 0.58, "charge": -0.6, "hydrogen_bonds_accepted": 0, "angle_from_the_leaving_atom": 100}, {"atoms": "Si2–O11", "group": "O(P)", "length_ang": 2.345, "bond_order": 0.2, "charge": -0.99, "hydrogen_bonds_accepted": 2, "angle_from_the_leaving_atom": 85}]}, {"point": "intermediate 1", "what": "an adduct", "molecules": "Si₂H₆PNO₄F₃⁻ + H₃O⁺ + 5 H₂O", "free_energy_at_25_C_kJ_per_mol": {"ωB97M-V": 13.4, "PBE0-D3(BJ)": 13.6, "r²SCAN-D4": 8.0, "LC-ωPBE-D3(BJ)": 11.9, "ωB97M-V in C-PCM": 31.7}, "energy_without_thermal_terms_by_ωB97M-V_kJ_per_mol": -67.7, "centre": "Si2", "centre's_charge": 1.96, "centre's_neighbours": [{"atoms": "Si2–N5", "group": "NH(Si), which leaves", "length_ang": 1.722, "bond_order": 0.77, "charge": -1.18, "hydrogen_bonds_accepted": 1}, {"atoms": "Si2–F1", "group": "F", "length_ang": 1.633, "bond_order": 0.61, "charge": -0.59, "hydrogen_bonds_accepted": 0, "angle_from_the_leaving_atom": 125}, {"atoms": "Si2–F3", "group": "F", "length_ang": 1.729, "bond_order": 0.47, "charge": -0.6, "hydrogen_bonds_accepted": 1, "angle_from_the_leaving_atom": 91}, {"atoms": "Si2–F4", "group": "F", "length_ang": 1.719, "bond_order": 0.47, "charge": -0.61, "hydrogen_bonds_accepted": 1, "angle_from_the_leaving_atom": 90}, {"atoms": "Si2–O11", "group": "O(P)", "length_ang": 1.677, "bond_order": 0.61, "charge": -0.97, "hydrogen_bonds_accepted": 0, "angle_from_the_leaving_atom": 120}]}, {"point": "saddle 2", "what": "Between the two ends of its descents, H23 moves from O14 to N5.", "unstable_mode_per_cm": "965i", "that_mode_mostly_changes": ["N5–H23", "O14–H23"], "free_energy_at_25_C_kJ_per_mol": {"ωB97M-V": 24.4, "PBE0-D3(BJ)": 19.4, "r²SCAN-D4": 14.3, "LC-ωPBE-D3(BJ)": 18.3, "ωB97M-V in C-PCM": 36.6}, "energy_without_thermal_terms_by_ωB97M-V_kJ_per_mol": -45.1, "centre": "Si2", "centre's_charge": 2.0, "centre's_neighbours": [{"atoms": "Si2–N5", "group": "NH₂(Si), which leaves", "length_ang": 1.791, "bond_order": 0.63, "charge": -1.07, "hydrogen_bonds_accepted": 0}, {"atoms": "Si2–F1", "group": "F", "length_ang": 1.626, "bond_order": 0.62, "charge": -0.58, "hydrogen_bonds_accepted": 0, "angle_from_the_leaving_atom": 123}, {"atoms": "Si2–F3", "group": "F", "length_ang": 1.697, "bond_order": 0.51, "charge": -0.61, "hydrogen_bonds_accepted": 1, "angle_from_the_leaving_atom": 90}, {"atoms": "Si2–F4", "group": "F", "length_ang": 1.709, "bond_order": 0.48, "charge": -0.61, "hydrogen_bonds_accepted": 1, "angle_from_the_leaving_atom": 88}, {"atoms": "Si2–O11", "group": "O(P)", "length_ang": 1.658, "bond_order": 0.65, "charge": -0.97, "hydrogen_bonds_accepted": 0, "angle_from_the_leaving_atom": 119}], "other_changing_bonds": [{"atoms": "N5–H23", "length_ang": 1.279, "bond_order": 0.44}, {"atoms": "O14–H23", "length_ang": 1.243, "bond_order": 0.4}]}, {"point": "intermediate 2", "what": "an adduct", "molecules": "Si₂H₇PNO₄F₃ + 6 H₂O", "free_energy_at_25_C_kJ_per_mol": {"ωB97M-V": 0.9, "PBE0-D3(BJ)": 2.5, "r²SCAN-D4": -3.0, "LC-ωPBE-D3(BJ)": -1.6, "ωB97M-V in C-PCM": 11.8}, "energy_without_thermal_terms_by_ωB97M-V_kJ_per_mol": -77.0, "centre": "Si2", "centre's_charge": 2.02, "centre's_neighbours": [{"atoms": "Si2–N5", "group": "NH₂(Si), which leaves", "length_ang": 1.935, "bond_order": 0.47, "charge": -0.94, "hydrogen_bonds_accepted": 0}, {"atoms": "Si2–F1", "group": "F", "length_ang": 1.671, "bond_order": 0.55, "charge": -0.59, "hydrogen_bonds_accepted": 1, "angle_from_the_leaving_atom": 173}, {"atoms": "Si2–F3", "group": "F", "length_ang": 1.63, "bond_order": 0.6, "charge": -0.58, "hydrogen_bonds_accepted": 0, "angle_from_the_leaving_atom": 86}, {"atoms": "Si2–F4", "group": "F", "length_ang": 1.631, "bond_order": 0.6, "charge": -0.58, "hydrogen_bonds_accepted": 1, "angle_from_the_leaving_atom": 87}, {"atoms": "Si2–O11", "group": "O(P)", "length_ang": 1.643, "bond_order": 0.67, "charge": -0.98, "hydrogen_bonds_accepted": 0, "angle_from_the_leaving_atom": 94}]}, {"point": "saddle 3", "what": "Between the two ends of its descents, Si2–O14 forms.", "unstable_mode_per_cm": "81i", "that_mode_mostly_changes": ["Si2–O14"], "free_energy_at_25_C_kJ_per_mol": {"ωB97M-V": 12.9, "PBE0-D3(BJ)": 21.2, "r²SCAN-D4": 14.6, "LC-ωPBE-D3(BJ)": 14.5, "ωB97M-V in C-PCM": 23.2}, "energy_without_thermal_terms_by_ωB97M-V_kJ_per_mol": -62.1, "centre": "Si2", "centre's_charge": 2.0, "centre's_neighbours": [{"atoms": "Si2–N5", "group": "NH₂(Si), which leaves", "length_ang": 1.909, "bond_order": 0.5, "charge": -0.95, "hydrogen_bonds_accepted": 0}, {"atoms": "Si2–F1", "group": "F", "length_ang": 1.676, "bond_order": 0.55, "charge": -0.59, "hydrogen_bonds_accepted": 1, "angle_from_the_leaving_atom": 173}, {"atoms": "Si2–F3", "group": "F", "length_ang": 1.635, "bond_order": 0.59, "charge": -0.58, "hydrogen_bonds_accepted": 0, "angle_from_the_leaving_atom": 87}, {"atoms": "Si2–F4", "group": "F", "length_ang": 1.622, "bond_order": 0.6, "charge": -0.59, "hydrogen_bonds_accepted": 0, "angle_from_the_leaving_atom": 92}, {"atoms": "Si2–O7", "group": "O(P)", "length_ang": 1.675, "bond_order": 0.62, "charge": -0.98, "hydrogen_bonds_accepted": 0, "angle_from_the_leaving_atom": 89}, {"atoms": "Si2–O14", "group": "OH₂", "length_ang": 3.068, "bond_order": 0.05, "charge": -0.81, "hydrogen_bonds_accepted": 0, "angle_from_the_leaving_atom": 91}]}, {"point": "intermediate 3", "what": "an adduct", "molecules": "Si₂H₉PNO₅F₃ + 5 H₂O", "free_energy_at_25_C_kJ_per_mol": {"ωB97M-V": -34.2, "PBE0-D3(BJ)": -21.7, "r²SCAN-D4": -32.4, "LC-ωPBE-D3(BJ)": -35.4, "ωB97M-V in C-PCM": -19.3}, "energy_without_thermal_terms_by_ωB97M-V_kJ_per_mol": -116.9, "centre": "Si2", "centre's_charge": 1.94, "centre's_neighbours": [{"atoms": "Si2–N5", "group": "NH₂(Si), which leaves", "length_ang": 1.964, "bond_order": 0.44, "charge": -0.93, "hydrogen_bonds_accepted": 0}, {"atoms": "Si2–F1", "group": "F", "length_ang": 1.673, "bond_order": 0.54, "charge": -0.63, "hydrogen_bonds_accepted": 0, "angle_from_the_leaving_atom": 88}, {"atoms": "Si2–F3", "group": "F", "length_ang": 1.672, "bond_order": 0.52, "charge": -0.64, "hydrogen_bonds_accepted": 0, "angle_from_the_leaving_atom": 88}, {"atoms": "Si2–F4", "group": "F", "length_ang": 1.699, "bond_order": 0.49, "charge": -0.61, "hydrogen_bonds_accepted": 1, "angle_from_the_leaving_atom": 87}, {"atoms": "Si2–O10", "group": "O(P)", "length_ang": 1.739, "bond_order": 0.55, "charge": -0.97, "hydrogen_bonds_accepted": 0, "angle_from_the_leaving_atom": 178}, {"atoms": "Si2–O13", "group": "OH₂", "length_ang": 1.845, "bond_order": 0.42, "charge": -0.7, "hydrogen_bonds_accepted": 0, "angle_from_the_leaving_atom": 88}]}, {"point": "saddle 4", "what": "Between the two ends of its descents, H29 moves from O14 to O12.", "unstable_mode_per_cm": "551i", "that_mode_mostly_changes": ["O14–H29", "O12–H29"], "free_energy_at_25_C_kJ_per_mol": {"ωB97M-V": -23.3, "PBE0-D3(BJ)": -12.2, "r²SCAN-D4": -26.1, "LC-ωPBE-D3(BJ)": -24.2, "ωB97M-V in C-PCM": -6.7}, "energy_without_thermal_terms_by_ωB97M-V_kJ_per_mol": -106.4, "centre": "Si2", "centre's_charge": 1.93, "centre's_neighbours": [{"atoms": "Si2–N5", "group": "NH₂(Si), which leaves", "length_ang": 1.964, "bond_order": 0.43, "charge": -0.93, "hydrogen_bonds_accepted": 0}, {"atoms": "Si2–F1", "group": "F", "length_ang": 1.679, "bond_order": 0.53, "charge": -0.64, "hydrogen_bonds_accepted": 0, "angle_from_the_leaving_atom": 88}, {"atoms": "Si2–F3", "group": "F", "length_ang": 1.692, "bond_order": 0.5, "charge": -0.62, "hydrogen_bonds_accepted": 1, "angle_from_the_leaving_atom": 87}, {"atoms": "Si2–F4", "group": "F", "length_ang": 1.705, "bond_order": 0.49, "charge": -0.61, "hydrogen_bonds_accepted": 1, "angle_from_the_leaving_atom": 87}, {"atoms": "Si2–O11", "group": "O(P)", "length_ang": 1.754, "bond_order": 0.54, "charge": -0.96, "hydrogen_bonds_accepted": 0, "angle_from_the_leaving_atom": 178}, {"atoms": "Si2–O14", "group": "OH", "length_ang": 1.789, "bond_order": 0.49, "charge": -0.78, "hydrogen_bonds_accepted": 1, "angle_from_the_leaving_atom": 89}], "other_changing_bonds": [{"atoms": "O12–H29", "length_ang": 1.197, "bond_order": 0.43}, {"atoms": "O14–H29", "length_ang": 1.225, "bond_order": 0.4}]}, {"point": "intermediate 4", "what": "an adduct", "molecules": "Si₂H₈PNO₅F₃⁻ + H₃O⁺ + 4 H₂O", "free_energy_at_25_C_kJ_per_mol": {"ωB97M-V": -29.9, "PBE0-D3(BJ)": -23.2, "r²SCAN-D4": -34.0, "LC-ωPBE-D3(BJ)": -34.9, "ωB97M-V in C-PCM": -14.1}, "energy_without_thermal_terms_by_ωB97M-V_kJ_per_mol": -119.5, "centre": "Si2", "centre's_charge": 1.92, "centre's_neighbours": [{"atoms": "Si2–N5", "group": "NH₂(Si), which leaves", "length_ang": 1.951, "bond_order": 0.45, "charge": -0.93, "hydrogen_bonds_accepted": 0}, {"atoms": "Si2–F1", "group": "F", "length_ang": 1.715, "bond_order": 0.48, "charge": -0.61, "hydrogen_bonds_accepted": 1, "angle_from_the_leaving_atom": 88}, {"atoms": "Si2–F3", "group": "F", "length_ang": 1.702, "bond_order": 0.49, "charge": -0.61, "hydrogen_bonds_accepted": 1, "angle_from_the_leaving_atom": 86}, {"atoms": "Si2–F4", "group": "F", "length_ang": 1.684, "bond_order": 0.53, "charge": -0.64, "hydrogen_bonds_accepted": 0, "angle_from_the_leaving_atom": 89}, {"atoms": "Si2–O10", "group": "O(P)", "length_ang": 1.791, "bond_order": 0.48, "charge": -0.97, "hydrogen_bonds_accepted": 0, "angle_from_the_leaving_atom": 88}, {"atoms": "Si2–O17", "group": "OH", "length_ang": 1.759, "bond_order": 0.56, "charge": -0.83, "hydrogen_bonds_accepted": 2, "angle_from_the_leaving_atom": 178}]}, {"point": "saddle 5", "what": "Between the two ends of its descents, Si2–N5 breaks.", "unstable_mode_per_cm": "71i", "that_mode_mostly_changes": ["Si2–N5"], "free_energy_at_25_C_kJ_per_mol": {"ωB97M-V": 9.8, "PBE0-D3(BJ)": 17.7, "r²SCAN-D4": 6.0, "LC-ωPBE-D3(BJ)": 10.3, "ωB97M-V in C-PCM": 28.2}, "energy_without_thermal_terms_by_ωB97M-V_kJ_per_mol": -62.0, "centre": "Si2", "centre's_charge": 1.99, "centre's_neighbours": [{"atoms": "Si2–N5", "group": "NH₂(Si), which leaves", "length_ang": 3.121, "bond_order": 0.05, "charge": -1.02, "hydrogen_bonds_accepted": 0}, {"atoms": "Si2–F1", "group": "F", "length_ang": 1.689, "bond_order": 0.52, "charge": -0.61, "hydrogen_bonds_accepted": 1, "angle_from_the_leaving_atom": 87}, {"atoms": "Si2–F3", "group": "F", "length_ang": 1.699, "bond_order": 0.5, "charge": -0.6, "hydrogen_bonds_accepted": 1, "angle_from_the_leaving_atom": 86}, {"atoms": "Si2–F4", "group": "F", "length_ang": 1.639, "bond_order": 0.6, "charge": -0.6, "hydrogen_bonds_accepted": 0, "angle_from_the_leaving_atom": 68}, {"atoms": "Si2–O10", "group": "O(P)", "length_ang": 1.702, "bond_order": 0.59, "charge": -0.97, "hydrogen_bonds_accepted": 0, "angle_from_the_leaving_atom": 72}, {"atoms": "Si2–O17", "group": "OH", "length_ang": 1.673, "bond_order": 0.68, "charge": -0.88, "hydrogen_bonds_accepted": 1, "angle_from_the_leaving_atom": 178}]}, {"point": "the products' complex", "molecules": "SiH₃PO₅F₃⁻ + SiH₆N⁺ + 5 H₂O", "free_energy_at_25_C_kJ_per_mol": {"ωB97M-V": -44.7, "PBE0-D3(BJ)": -40.8, "r²SCAN-D4": -46.6, "LC-ωPBE-D3(BJ)": -45.8, "ωB97M-V in C-PCM": -37.4}, "energy_without_thermal_terms_by_ωB97M-V_kJ_per_mol": -116.9, "centre": "Si2", "centre's_charge": 2.01, "centre's_neighbours": [{"atoms": "Si2–N5", "group": "NH₃(Si), which leaves", "length_ang": 4.585, "bond_order": 0, "charge": -0.81, "hydrogen_bonds_accepted": 0}, {"atoms": "Si2–F1", "group": "F", "length_ang": 1.631, "bond_order": 0.61, "charge": -0.59, "hydrogen_bonds_accepted": 0}, {"atoms": "Si2–F3", "group": "F", "length_ang": 1.704, "bond_order": 0.5, "charge": -0.62, "hydrogen_bonds_accepted": 1}, {"atoms": "Si2–F4", "group": "F", "length_ang": 1.699, "bond_order": 0.5, "charge": -0.62, "hydrogen_bonds_accepted": 1}, {"atoms": "Si2–O11", "group": "O(P)", "length_ang": 1.684, "bond_order": 0.61, "charge": -0.97, "hydrogen_bonds_accepted": 0}, {"atoms": "Si2–O14", "group": "OH", "length_ang": 1.667, "bond_order": 0.7, "charge": -0.89, "hydrogen_bonds_accepted": 1}]}], "barrier": {"at_25_C_kJ_per_mol": {"ωB97M-V": 44.0, "PBE0-D3(BJ)": 40.9, "r²SCAN-D4": 40.0, "LC-ωPBE-D3(BJ)": 45.7, "ωB97M-V in C-PCM": 52.5}, "range_over_the_methods_kJ_per_mol": 12.5, "that_range_as_percent_of_ωB97M-V's_barrier": 28, "by_ωB97M-V_it_runs": "from intermediate 3 to saddle 5", "its_parts_by_ωB97M-V_kJ_per_mol": {"energy_in_a_vacuum": -7.5, "the_continuum": 62.4, "zero_point_energy": -9.2, "thermal_enthalpy": -0.3, "minus_T_times_entropy": -1.5}, "the_same_rise_by_the_structures'_B3LYP-D4_kJ_per_mol": 39.4}, "rates": [{"celsius": 25, "barrier_by_ωB97M-V_kJ_per_mol": 44.0, "log10_of_the_rate_per_second_with_1_mol_per_L_of_etchant": {"ωB97M-V": 5.1, "PBE0-D3(BJ)": 5.6, "r²SCAN-D4": 5.8, "LC-ωPBE-D3(BJ)": 4.8, "ωB97M-V in C-PCM": 3.6}}, {"celsius": 80, "barrier_by_ωB97M-V_kJ_per_mol": 45.1, "log10_of_the_rate_per_second_with_1_mol_per_L_of_etchant": {"ωB97M-V": 6.2, "PBE0-D3(BJ)": 5.7, "r²SCAN-D4": 6.7, "LC-ωPBE-D3(BJ)": 6.0, "ωB97M-V in C-PCM": 3.6}}, {"celsius": 160, "barrier_by_ωB97M-V_kJ_per_mol": 59.9, "log10_of_the_rate_per_second_with_1_mol_per_L_of_etchant": {"ωB97M-V": 5.7, "PBE0-D3(BJ)": 5.3, "r²SCAN-D4": 6.2, "LC-ωPBE-D3(BJ)": 5.6, "ωB97M-V in C-PCM": 3.6}}], "another_path": {"mechanism": "associative: the centre takes a new group, and the bond breaks afterwards", "points": ["the reactants' complex", "saddle 1", "intermediate 1", "saddle 2", "intermediate 2", "saddle 3", "intermediate 3", {"point": "held point 1", "what": "No clearly lower saddle was found for this part, in which Si2–N5 breaks. So B3LYP-D4 held that bond at a series of lengths, and relaxed each structure from its neighbour, starting from an arrangement that the learned potential had searched for. This is that scan's highest point.", "scan's_lengths_ang": [1.97, 2.04, 2.19, 2.35, 2.51, 2.67, 2.84, 3.0, 3.16, 3.32, 3.48], "scan's_B3LYP-D4_energies_above_a_minimum_with_the_bond_whole_kJ_per_mol": [-4.9, -3.5, 5.5, 17.7, 28.7, 37.3, 43.7, 48.7, 52.6, 55.7, 58.1], "free_energy_at_25_C_kJ_per_mol": {"ωB97M-V": 11.5, "PBE0-D3(BJ)": 18.0, "r²SCAN-D4": 8.2, "LC-ωPBE-D3(BJ)": 12.3, "ωB97M-V in C-PCM": 17.3}, "energy_without_thermal_terms_by_ωB97M-V_kJ_per_mol": -52.7, "centre": "Si2", "centre's_charge": 2.02, "centre's_neighbours": [{"atoms": "Si2–N5", "group": "NH₂(Si), which leaves", "length_ang": 3.485, "bond_order": 0.03, "charge": -1.03, "hydrogen_bonds_accepted": 0}, {"atoms": "Si2–F1", "group": "F", "length_ang": 1.634, "bond_order": 0.59, "charge": -0.6, "hydrogen_bonds_accepted": 0, "angle_from_the_leaving_atom": 73}, {"atoms": "Si2–F3", "group": "F", "length_ang": 1.637, "bond_order": 0.59, "charge": -0.6, "hydrogen_bonds_accepted": 0, "angle_from_the_leaving_atom": 72}, {"atoms": "Si2–F4", "group": "F", "length_ang": 1.68, "bond_order": 0.55, "charge": -0.59, "hydrogen_bonds_accepted": 1, "angle_from_the_leaving_atom": 82}, {"atoms": "Si2–O10", "group": "O(P)", "length_ang": 1.658, "bond_order": 0.63, "charge": -0.98, "hydrogen_bonds_accepted": 0, "angle_from_the_leaving_atom": 178}, {"atoms": "Si2–O13", "group": "OH₂", "length_ang": 1.775, "bond_order": 0.51, "charge": -0.72, "hydrogen_bonds_accepted": 0, "angle_from_the_leaving_atom": 82}]}, "the products' complex"], "barrier_at_25_C_kJ_per_mol": {"ωB97M-V": 45.7, "PBE0-D3(BJ)": 41.2, "r²SCAN-D4": 42.2, "LC-ωPBE-D3(BJ)": 47.7, "ωB97M-V in C-PCM": 52.5}}, "net_reaction": {"about": "That bond's reaction with the neutral reagent, between separate molecules in the continuum with no explicit water, each at 1 mol/L but for water, which is pure. Against eight measured equilibria, ωB97M-V's net reactions are 28 kJ/mol (109%) too favourable for the four in which HF replaces a borate's OH, and 6 (47%) off on average for the rest.", "smiles": "F[Si](F)(F)N[SiH3] + O=P(O)(O)O >> N[SiH3] + O=P(O)(O)O[Si](F)(F)F", "free_energy_at_25_C_kJ_per_mol": {"ωB97M-V": -6.0, "PBE0-D3(BJ)": -4.5, "r²SCAN-D4": -9.4, "LC-ωPBE-D3(BJ)": -3.5, "CCSD(T)": -8.1, "ωB97M-V in C-PCM": -10.7}, "energy_without_thermal_terms_by_ωB97M-V_kJ_per_mol": -6.4}, "other_saddles_or_held_points": {"about": "These are the structures' own B3LYP-D4 energies, with no thermal terms, above the reactants' complex. None is on the paths above.", "list": [{"between": ["intermediate 4", "an adduct"], "is_a_saddle": true, "energy_kJ_per_mol": -21.2, "changing_bonds_ang": ["Si–O 2.96"]}, {"between": ["an adduct", "an adduct"], "is_a_saddle": true, "energy_kJ_per_mol": -13.9, "changing_bonds_ang": ["O–H 1.22", "O–H 1.19"]}, {"between": ["an adduct", "an adduct"], "is_a_saddle": true, "energy_kJ_per_mol": -12.3, "changing_bonds_ang": ["N–H 1.33", "O–H 1.20"]}, {"between": ["the products' complex", "intermediate 2"], "is_a_saddle": false, "energy_kJ_per_mol": -3.0, "changing_bonds_ang": ["Si–N 3.42"]}, {"between": ["the reactants' complex", "an adduct"], "is_a_saddle": false, "energy_kJ_per_mol": 26.2, "changing_bonds_ang": ["Si–O 3.37"]}]}, "starts_in_the_search": 8453, "series": ["Si–NHSiH₃, with NH₂ or F on the centre, in which what changes is the number of F groups on the centre", "Si–NHSiH₃, with OH or F on the centre, in which what changes is the number of F groups on the centre", "SiF–NHSiH₃, with F or NHSiH₃ on the centre, in which what changes is the number of NHSiH₃ groups on the centre", "SiF₃ bound to N, in which what changes is the group that leaves", "SiF₃ bound to SiH₃ through a bridge, in which what changes is the bridge", "SiF₃–NHSiH₃ with each etchant"], "structures_ang": {"the separate cluster": ["F -2.493 -0.786 0.443", "Si -0.960 -1.150 0.191", "F -0.866 -1.523 -1.352", "F -0.737 -2.488 1.025", "N 0.131 0.044 0.590", "Si 0.981 1.204 -0.412", "H 0.312 0.137 1.595", "H 0.671 2.580 0.040", "H 0.517 0.998 -1.800", "H 2.444 0.985 -0.320"], "the reactants' complex": ["F 2.836 1.317 0.975", "Si 1.627 2.300 1.310", "F 1.607 3.342 0.097", "F 2.131 3.127 2.580", "N 0.158 1.612 1.656", "Si -0.656 1.434 3.192", "O -1.370 0.573 -0.540", "P -0.477 0.390 -1.757", "O -0.692 1.589 -2.763", "O 1.041 0.584 -1.301", "O -0.653 -0.902 -2.511", "O 1.959 -1.589 -0.086", "O -2.223 -2.836 -1.427", "O 1.166 -2.921 -2.275", "O 0.209 -2.067 1.940", "O -1.993 -1.489 0.758", "O -0.688 3.972 -1.649", "H -0.382 1.243 0.850", "H 0.260 0.842 4.196", "H -1.816 0.547 2.964", "H -1.126 2.742 3.713", "H -1.755 -0.601 0.263", "H -0.713 2.502 -2.336", "H 1.424 -0.202 -0.807", "H 1.800 -2.201 -0.855", "H 2.911 -1.615 0.096", "H -1.720 -3.665 -1.467", "H -1.668 -2.170 -1.912", "H 1.799 -2.909 -3.008", "H 0.531 -2.185 -2.466", "H 0.278 -2.996 2.209", "H 0.901 -1.939 1.242", "H -1.138 -1.766 1.255", "H -2.123 -2.147 -0.013", "H 0.042 3.958 -1.007", "H -1.484 4.124 -1.116"], "saddle 1": ["F -1.862 1.493 1.773", "Si -0.337 1.592 2.259", "F -0.082 0.555 3.455", "F -0.474 2.957 3.145", "N 0.902 2.043 1.219", "Si 1.671 3.601 1.054", "O 1.981 -0.545 -0.010", "P 0.813 -1.280 0.584", "O 0.311 -2.343 -0.474", "O 1.256 -2.100 1.882", "O -0.345 -0.415 1.045", "O -0.159 2.173 -2.119", "O 0.460 -1.630 -3.182", "O -1.912 0.365 -1.126", "O -2.559 -1.770 1.984", "O 1.715 0.460 -2.340", "O -1.834 -3.619 0.145", "H 1.287 1.321 0.607", "H 0.685 4.660 0.729", "H 2.643 3.469 -0.057", "H 2.389 4.005 2.288", "H 1.871 0.113 -1.384", "H -0.545 -2.859 -0.240", "H 2.023 -2.684 1.750", "H -0.881 1.575 -1.785", "H -0.466 2.502 -2.979", "H 0.972 -2.273 -3.698", "H 0.376 -2.019 -2.283", "H -1.410 0.069 -0.333", "H -1.875 -0.389 -1.734", "H -2.401 -2.034 2.903", "H -1.777 -1.223 1.737", "H 0.990 1.197 -2.276", "H 1.265 -0.333 -2.801", "H -2.216 -3.024 0.844", "H -2.475 -3.608 -0.583"], "intermediate 1": ["F -0.655 1.571 -2.869", "Si -0.845 0.947 -1.372", "F -1.463 -0.495 -2.098", "F -0.238 2.416 -0.717", "N -2.259 1.097 -0.401", "Si -2.759 2.508 0.493", "O 2.748 1.143 -0.474", "P 1.984 -0.220 -0.637", "O 2.575 -0.999 -1.750", "O 2.090 -1.014 0.720", "O 0.472 0.082 -0.797", "O -0.212 -2.838 0.934", "O 1.034 0.349 2.678", "O -1.471 -0.666 1.949", "O 1.526 2.654 1.304", "O -0.797 -2.946 -1.508", "O 1.447 -3.258 -2.645", "H -3.005 0.437 -0.616", "H -4.114 2.211 1.022", "H -1.853 2.778 1.634", "H -2.841 3.733 -0.342", "H 2.390 1.767 0.231", "H -1.738 -0.118 1.183", "H 1.722 -0.527 1.531", "H -0.571 -2.922 -0.479", "H 0.700 -2.489 0.920", "H 1.200 1.271 2.366", "H 1.412 0.285 3.568", "H -0.741 -2.082 1.315", "H -0.658 -0.232 2.290", "H 1.846 3.523 1.591", "H 0.760 2.814 0.714", "H -1.088 -2.025 -1.747", "H 0.099 -3.107 -2.009", "H 1.913 -2.424 -2.368", "H 1.393 -3.224 -3.613"], "saddle 2": ["F -1.091 1.916 -2.675", "Si -0.891 1.018 -1.334", "F -1.610 -0.303 -2.121", "F -0.253 2.393 -0.546", "N -2.132 0.916 -0.046", "Si -2.735 2.402 0.762", "O 2.763 1.212 -0.502", "P 2.024 -0.120 -0.861", "O 2.692 -0.767 -2.018", "O 2.024 -0.956 0.464", "O 0.521 0.166 -1.161", "O 0.041 -2.596 0.698", "O 0.546 0.742 3.240", "O -1.272 -0.543 1.820", "O 1.593 2.539 1.428", "O -0.781 -2.947 -1.782", "O 1.583 -2.980 -3.175", "H -2.918 0.335 -0.360", "H -2.930 3.485 -0.223", "H -4.031 2.023 1.369", "H -1.772 2.789 1.811", "H 2.403 1.729 0.287", "H -1.658 0.181 0.886", "H 1.285 -1.648 0.562", "H -0.288 -2.807 -0.231", "H 0.173 -3.441 1.155", "H 0.981 1.401 2.649", "H 1.256 0.143 3.517", "H -0.837 -1.353 1.438", "H -0.564 -0.065 2.354", "H 1.961 3.390 1.714", "H 0.817 2.747 0.869", "H -1.124 -2.051 -1.966", "H 0.055 -3.005 -2.310", "H 2.031 -2.201 -2.763", "H 2.139 -3.740 -2.948"], "intermediate 2": ["F 2.056 -0.275 1.643", "Si 1.130 0.991 1.066", "F 2.458 1.934 1.003", "F 0.167 0.896 2.379", "N 0.141 2.581 0.581", "Si 0.721 3.554 -0.848", "O 0.682 -0.567 -2.661", "P -0.252 -0.061 -1.534", "O -0.986 1.173 -1.915", "O -1.182 -1.258 -1.144", "O 0.682 0.161 -0.280", "O 2.516 -2.221 -2.161", "O -1.490 -1.563 2.630", "O -2.992 -0.729 0.505", "O -0.262 -3.191 0.708", "O -2.729 1.947 0.012", "O 2.444 -2.773 0.456", "H 0.171 3.196 1.406", "H 1.514 2.681 -1.728", "H 1.562 4.622 -0.270", "H -0.462 4.121 -1.520", "H -3.039 0.256 0.470", "H -2.301 1.742 -0.853", "H -0.568 -2.655 -0.054", "H 1.437 -1.251 -2.430", "H 3.382 -1.831 -2.360", "H -0.991 -2.186 2.054", "H -0.875 -0.829 2.794", "H -2.540 -0.957 1.357", "H -1.972 -1.029 -0.473", "H 1.503 -3.047 0.570", "H -0.650 -4.071 0.582", "H -0.868 2.361 0.479", "H -3.412 2.610 -0.169", "H 2.534 -2.431 -1.182", "H 2.472 -1.900 0.889"], "saddle 3": ["F -1.900 2.000 -1.364", "Si -1.252 1.292 0.011", "F -2.771 1.072 0.577", "F -0.646 2.678 0.596", "N -0.648 0.313 1.535", "Si -1.519 0.504 3.109", "O -0.113 0.479 -0.910", "P 1.307 0.463 -1.557", "O 2.193 1.457 -0.728", "O 1.214 1.084 -2.983", "O 1.834 -0.929 -1.621", "O 2.276 0.672 1.734", "O -0.243 3.189 -3.222", "O -2.518 -1.245 -1.162", "O 2.417 -1.893 0.987", "O -0.202 -2.755 -1.511", "O -0.302 -2.522 1.203", "H 0.354 0.541 1.675", "H -1.871 1.926 3.278", "H -0.576 0.068 4.162", "H -2.706 -0.368 3.072", "H 0.587 -2.177 -1.650", "H -0.629 -0.708 1.317", "H 0.685 1.956 -3.084", "H -0.061 -3.552 -2.044", "H 2.939 0.992 2.364", "H -0.944 2.964 -2.577", "H 0.172 3.996 -2.877", "H 2.297 1.215 0.257", "H -2.773 -0.808 -1.987", "H 2.438 -0.304 1.600", "H 2.324 -1.647 0.041", "H -1.727 -1.776 -1.397", "H -0.357 -2.769 0.248", "H -0.796 -3.198 1.689", "H 1.519 -2.214 1.222"], "intermediate 3": ["F 1.421 2.021 -1.644", "Si 1.016 0.940 -0.434", "F 1.104 2.092 0.775", "F 1.040 -0.371 -1.515", "N 2.936 0.631 -0.161", "Si 3.534 -0.257 1.299", "O -1.844 1.219 -2.886", "P -1.991 0.870 -1.359", "O -2.169 -0.694 -1.348", "O -0.690 1.224 -0.613", "O -3.147 1.614 -0.780", "O -1.263 0.212 2.505", "O 0.700 -0.299 0.896", "O 0.272 -2.862 0.398", "O -2.651 2.386 1.782", "O 0.130 -0.022 -4.066", "O -2.289 -1.865 0.958", "H 3.295 0.168 -1.006", "H 3.139 -1.670 1.168", "H 2.991 0.396 2.502", "H 5.010 -0.138 1.274", "H -1.109 0.731 -3.385", "H 0.553 -1.256 0.634", "H -0.142 -0.859 -4.473", "H -1.116 0.196 3.462", "H -1.778 1.045 2.305", "H 0.605 -0.274 -3.248", "H -3.496 2.476 2.249", "H 0.826 -3.444 0.942", "H -1.476 -2.405 0.869", "H -2.036 -1.168 1.606", "H -2.891 2.147 0.850", "H 3.373 1.561 -0.182", "H -0.016 -0.053 1.571", "H -2.240 -1.132 -0.427", "H 0.400 -3.163 -0.516"], "saddle 4": ["F -1.055 1.598 -2.549", "Si -0.932 0.807 -1.072", "F -1.580 -0.611 -1.730", "F -0.422 2.247 -0.315", "N -2.778 1.370 -0.708", "Si -3.580 0.779 0.801", "O 3.156 0.797 -1.378", "P 2.064 -0.328 -1.148", "O 2.367 -1.528 -1.969", "O 2.145 -0.722 0.384", "O 0.717 0.335 -1.442", "O -0.734 -2.416 0.668", "O 1.246 1.087 2.042", "O -0.904 -0.005 0.521", "O 2.197 2.845 0.058", "O -0.073 -2.951 -1.865", "O 1.525 -2.895 2.000", "H -2.795 2.398 -0.722", "H -2.884 1.353 1.965", "H -4.968 1.297 0.748", "H -3.601 -0.694 0.781", "H 2.920 1.645 -0.897", "H -3.341 1.096 -1.522", "H 1.853 -0.028 1.055", "H -0.477 -2.724 -0.252", "H 0.051 -2.651 1.244", "H 1.656 1.895 1.667", "H 1.524 1.035 2.969", "H -0.809 -1.223 0.605", "H -0.313 0.416 1.180", "H 2.487 3.765 -0.036", "H 1.251 2.826 -0.202", "H -0.642 -2.204 -2.135", "H 0.836 -2.585 -1.955", "H 1.909 -3.762 1.799", "H 1.984 -2.263 1.408"], "intermediate 4": ["F -0.081 -2.325 1.406", "Si 0.994 -1.026 1.090", "F 2.011 0.331 0.938", "F 2.240 -1.894 1.819", "N 0.512 -0.307 2.839", "Si -0.585 1.132 2.942", "O -1.094 -1.612 -1.431", "P -1.441 -0.262 -0.677", "O -1.570 0.891 -1.620", "O -0.346 -0.064 0.393", "O -2.827 -0.489 0.016", "O -0.046 0.526 -3.838", "O -2.736 -2.251 1.918", "O -0.213 3.226 -1.213", "O 2.261 2.131 -1.064", "O 2.031 0.012 -2.425", "O 1.374 -1.632 -0.518", "H 1.396 -0.086 3.313", "H -1.949 0.705 2.593", "H -0.056 2.197 2.075", "H -0.540 1.564 4.359", "H -0.138 -1.856 -1.272", "H -1.775 -2.434 1.851", "H 1.788 -0.660 -1.699", "H -0.393 -0.217 -4.357", "H -0.700 0.667 -3.107", "H 0.114 -1.075 3.394", "H -3.175 -3.087 1.698", "H -2.847 -1.193 0.751", "H -0.371 3.776 -1.995", "H 2.163 0.920 -1.924", "H 2.209 1.659 -0.207", "H 1.209 0.145 -3.028", "H -0.750 2.409 -1.358", "H 1.949 -2.411 -0.517", "H 1.384 2.594 -1.144"], "saddle 5": ["F -0.781 -1.837 1.564", "Si 0.715 -1.109 1.275", "F 2.150 -0.211 1.120", "F 1.108 -1.376 2.844", "N -0.257 1.207 3.127", "Si 0.605 2.637 2.698", "O -1.953 -0.718 -1.129", "P -1.313 0.545 -0.433", "O -1.008 1.662 -1.367", "O -0.027 0.073 0.302", "O -2.389 1.018 0.597", "O -0.173 1.250 -3.854", "O -3.097 -0.687 2.415", "O -0.080 -2.363 -2.023", "O 2.892 0.533 -1.411", "O 1.433 -0.592 -3.205", "O 1.232 -2.383 0.323", "H -0.058 0.773 4.027", "H 0.360 2.936 1.268", "H 2.049 2.392 2.932", "H 0.237 3.862 3.469", "H -1.307 -1.364 -1.545", "H -2.341 -1.296 2.284", "H 0.873 -1.323 -2.784", "H -0.909 0.943 -4.406", "H -0.564 1.437 -2.955", "H -1.257 1.164 2.937", "H -3.887 -1.204 2.192", "H -2.715 0.349 1.291", "H -0.288 -3.209 -2.449", "H 2.799 1.495 -1.497", "H 2.008 -0.167 -2.467", "H 0.770 0.144 -3.528", "H 0.395 -2.564 -1.174", "H 2.163 -2.344 0.056", "H 2.613 0.329 -0.492"], "the products' complex": ["F -0.752 -3.924 0.982", "Si -0.193 -2.393 0.979", "F 0.904 -2.828 -0.251", "F -1.287 -2.016 2.223", "N 1.783 1.519 -0.368", "Si 3.373 2.382 -0.285", "O -3.402 -0.716 -0.152", "P -1.952 -0.141 -0.216", "O -1.763 0.572 -1.510", "O -1.801 0.777 1.046", "O -0.923 -1.311 -0.085", "O -4.005 -2.035 1.981", "O 1.992 -0.830 -1.864", "O 1.044 -1.849 1.955", "O 0.564 0.849 2.142", "O -0.126 -0.278 -3.523", "O -0.307 2.869 -1.692", "H 1.856 0.607 -0.896", "H 3.785 2.632 -1.679", "H 3.138 3.633 0.461", "H 4.304 1.480 0.420", "H -0.922 2.099 -1.620", "H 1.402 1.298 0.576", "H -0.887 0.852 1.478", "H -3.680 -1.210 0.698", "H -0.510 -1.058 -3.952", "H 1.671 -1.570 -1.314", "H 1.264 -0.680 -2.517", "H -3.089 -2.147 2.310", "H 1.931 -1.945 1.575", "H 0.659 1.320 2.984", "H 0.830 -0.087 2.302", "H 1.041 2.084 -0.856", "H -0.776 -0.022 -2.825", "H -0.711 3.569 -1.158", "H -4.456 -1.500 2.653"], "held point 1": ["F 1.489 2.119 -0.248", "Si 0.860 0.746 -0.870", "F 1.161 -0.823 -1.226", "F 1.506 1.163 -2.363", "N 4.216 0.121 -0.168", "Si 4.086 -0.416 1.466", "O -2.285 0.736 -3.129", "P -2.135 0.553 -1.587", "O -2.096 -0.999 -1.354", "O -0.722 1.112 -1.209", "O -3.211 1.252 -0.841", "O -0.593 1.689 2.454", "O 0.655 0.203 0.807", "O 0.035 -2.169 1.513", "O -3.091 0.811 1.833", "O -0.126 0.489 -4.513", "O -2.620 -1.745 1.090", "H 4.471 -0.553 -0.888", "H 3.492 0.677 2.273", "H 5.376 -0.793 2.118", "H 3.215 -1.616 1.495", "H -1.443 0.602 -3.696", "H 0.434 -0.773 1.035", "H 0.583 0.702 -3.872", "H -0.388 1.482 3.379", "H -1.536 1.411 2.319", "H 0.046 -0.425 -4.790", "H -3.874 1.112 2.319", "H -0.947 -2.164 1.403", "H -3.355 -2.363 1.218", "H -2.888 -0.887 1.511", "H -3.227 1.078 0.887", "H 4.662 1.018 -0.358", "H 0.205 0.822 1.496", "H -2.319 -1.315 -0.416", "H 0.361 -2.858 0.914"]}, "run_times": ["search by a learned potential (OrbMol-v2) plus a model of solvation (36 atoms): 1,115 s on 32 vCPUs (AMD EPYC).", "convergence of saddles, with the descents to their ends, by B3LYP-D4 in C-PCM water, in PySCF, 11 runs (36 atoms): 686 to 1,864 s each on 16 vCPUs (AMD EPYC, Intel Xeon).", "relaxation of the lowest candidates by B3LYP-D4 in C-PCM water, in PySCF, 9 runs (36 atoms): 65 to 1,093 s each on 16 vCPUs (AMD EPYC, Intel Xeon).", "vibrations by B3LYP-D4 in C-PCM water, in PySCF, 26 runs (36 atoms): 665 to 1,552 s each on 32 vCPUs (AMD EPYC, Intel Xeon).", "def2-TZVPD single points in PySCF, in four functionals in SMD water, and in ωB97M-V also in C-PCM and a vacuum, 20 runs (36 atoms): 1,323 to 2,030 s each on 8 vCPUs (AMD EPYC, Intel Xeon).", "search by a learned potential (OrbMol-v2) plus a model of solvation, 6 runs (11 to 36 atoms): 78 to 1,448 s each on 16 vCPUs (AMD EPYC, Intel Xeon).", "relaxed scan of a bond by B3LYP-D4 in C-PCM water, in PySCF (36 atoms): 1,106 s on 16 vCPUs (Intel Xeon).", "search by a learned potential (OrbMol-v2) plus a model of solvation, 3 runs (7 to 10 atoms): 22 to 213 s each on 4 vCPUs (AMD EPYC).", "relaxation of the lowest candidates by B3LYP-D4 in C-PCM water, in PySCF, 4 runs (7 to 11 atoms): 19 to 437 s each on 4 vCPUs (AMD EPYC).", "vibrations by B3LYP-D4 in C-PCM water, in PySCF, 3 runs (7 to 10 atoms): 32 to 110 s each on 4 vCPUs (AMD EPYC).", "relaxation of the lowest candidates by B3LYP-D4 in C-PCM water, in PySCF, 2 runs (26 atoms): 303 to 778 s each on 8 vCPUs (AMD EPYC).", "vibrations by B3LYP-D4 in C-PCM water, in PySCF, 3 runs (11 to 26 atoms): 85 to 778 s each on 16 vCPUs (AMD EPYC, Intel Xeon).", "def2-TZVPD single points in PySCF, in four functionals in SMD water, and in ωB97M-V also in C-PCM and a vacuum, 6 runs (7 to 26 atoms): 45 to 909 s each on 4 vCPUs (AMD EPYC)."]}